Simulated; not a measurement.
{"formula": "RbIn4I5", "space_group": "I4/m", "property": "band gap", "method": {"name": "HSE06, without phonons or spin–orbit coupling, but for the values that name the coupling", "program": "dft", "known_error": "In our tests on 31 oxides and halides of Zn, Cd, Ga, In, Ge, Sn or Sb, HSE06's gap was nearly always narrower than the measured one, by 0.55 eV on average."}, "notes": ["The change that spin–orbit coupling makes to the gap is from HSE06 made self-consistent with it.", "Coordinates of k are in the reciprocal axes of the conventional cell."], "structure": {"cell": {"a": 11.031, "c": 6.969}, "sites": [["Rb", "2a", 0, 0, 0], ["In", "8h", 0.2005, 0.3962, 0], ["I", "2b", 0, 0, 0.5], ["I", "8h", 0.0994, 0.6897, 0]], "relaxed_in": "r²SCAN+rVV10", "starting_structure": "a calculated one from the Alexandria database"}, "values": {"band_gap_eV": 2.16, "gap_type": "direct", "valence_top_at": "zone-boundary point k = (0.5, 0, 0.5)", "conduction_bottom_at": "zone-boundary point k = (0.5, 0, 0.5)", "least_direct_gap_eV": 2.16, "band_gap_with_spin_orbit_eV": 2.09, "least_direct_gap_with_spin_orbit_eV": 2.09}, "ground_state": {"method": "r²SCAN+rVV10", "program": "dft", "energy_above_hull_meV_per_atom": 57, "band_gap_eV": 1.8, "band_gap_with_spin_orbit_eV": 1.75, "magnetic_order": "none"}, "run_times": {"this_property": ["HSE06 single point with band energies, 2 runs (10 atoms, bands at 1 k-point): 21 s (3×3×3 k-mesh) and 67 s (24 k-points) on 16 vCPUs (Intel Xeon).", "HSE06+SOC single point with band energies (10 atoms, 3×3×3 k-mesh, bands at 1 k-point): 72 s on 32 vCPUs (Intel Xeon).", "Together these used 62 vCPU-minutes."]}}